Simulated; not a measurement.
{"formula": "Cs2CuI8", "space_group": "P-1", "property": "band gap", "method": {"name": "HSE06, without phonons or spin–orbit coupling", "program": "dft", "known_error": "In our tests on 44 magnetic insulators of 3d metals, HSE06 missed the measured gap, mostly an edge of absorption, by 0.7 eV on average, and was usually too wide."}, "notes": ["Whether the gap is direct is judged in the zone of the magnetic cell, which is twice as large as the crystal's primitive cell and folds its bands.", "Spin–orbit coupling, which is left out, may narrow this gap.", "In our tests on 207 iodides, it took 0.2 eV off the gap in the median, and up to 0.5.", "HSE06 can hold up moments and open a false gap in a compound of more than divalent copper that is really a metal.", "HSE06 with spin–orbit coupling isn't set up here for magnets.", "The remaining notes are on the crystal's structure and ground state.", "r²SCAN binds monovalent Cu in halides too weakly against divalent Cu and the metal, by 0.3 to 0.5 eV for each Cu atom in our tests against measurement. So it makes the real CuCl, CuBr and CuI unstable, and halides with less Cu too stable.", "r²SCAN+rVV10 can choose the wrong magnetic order, or give one to a crystal that really has none."], "caution": "The crystal's structure or ground state is in some doubt; see the notes after the results.", "values": {"band_gap_eV": 1.18, "gap_type": "indirect", "least_direct_gap_eV": 1.27, "band_gap_with_spin_orbit_eV": null, "sizes_of_the_largest_moments_within_atomic_spheres_μB": {"Cu": 0.37}}, "structure": {"cell": {"a": 7.739, "b": 6.501, "c": 10.308, "alpha": 96.03, "beta": 66.63, "gamma": 84.88}, "sites": [["Cs", "2i", 0.3186, 0.3118, 0.2651], ["Cu", "1a", 0, 0, 0], ["I", "2i", 0.1846, 0.8287, 0.5184], ["I", "2i", 0.2265, 0.5145, 0.6901], ["I", "2i", 0.2288, 0.8101, 0.0896], ["I", "2i", 0.2835, 0.198, 0.8648]], "relaxed_in": "r²SCAN+rVV10", "starting_structure": "a calculated one from the Alexandria database"}, "ground_state": {"method": "r²SCAN+rVV10", "program": "dft", "energy_above_hull_meV_per_atom": 37, "band_gap_eV": 0.47, "band_gap_with_spin_orbit_eV": 0.4, "magnetic_order": "antiferromagnetic"}, "notes_on_the_results": {"notes": ["The remaining notes are on the crystal's structure and ground state.", "The crystal's relaxation moved far from the starting structure."]}, "run_times": {"this_property": ["HSE06 single point with band energies (22 atoms, 6 k-points, bands at 10 k-points, spin-polarised): 2.5 min on 32 vCPUs (Intel Xeon)."]}}